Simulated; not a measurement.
{"formula": "HfTiO4", "space_group": "P-1", "property": "point defect", "of": {"defect": "Nb on Hf's site"}, "method": {"name": "DD-RSH-CAM supercell at one k-point, with the atoms relaxed from where r²SCAN left them after a search in PBEsol, and corrected for its size, with r²SCAN's changes of energy in a larger supercell of 192 atoms", "program": "VASP 6.6.1, with our DFT code for the band gap and the permittivities, and pydefect 0.10.1 for the correction", "known_error": "Seventeen donors' levels were 0.19 eV from measured ones on average, but the six deeper than 0.1 eV were 0.4 off and the worst 1.7; those tests had no larger supercell and no relaxation in the hybrid."}, "notes": ["Charges from +1 to −1 were calculated, in a supercell of 96 atoms whose images lie 10.7 Å apart. There, at one mean-value k-point, away from Γ, VASP relaxed 22 defect structures with PBEsol, and then, with r²SCAN, the best at each charge that the defect held. A relaxation stops, often at its first step in the second functional, once it is predicted to gain under 4 meV more in the first or 8 meV in the second, and that gain is counted. One that runs out of steps may have up to 50 meV left. The size correction (after Kumagai and Oba) uses a static permittivity of 18 to 30 by axis.", "Where Nb has a partly filled d or f shell, its levels are less sure, since its starting structures and spins come from semilocal functionals, and a hybrid too can misplace such a shell.", "Each charge's spin was chosen at a k-point that splits degenerate levels, and in PBEsol unless another came close there, so a higher one may be the true one. Only the nearest neighbours are listed, so longer bonds may be left out.", "The remaining notes are on the crystal's structure and ground state.", "In a wide-gap oxide of Ti, V, Nb, Ta, Mo or W, the gap in r²SCAN is typically 0 to 15% below the measured edge of absorption, by our tests."], "values": {"host_band_gap_eV": 6.06, "stable_charges": [1, 0, -1], "transition_levels": [{"charges": "+1/0", "above_valence_band_eV": 4.16, "below_conduction_band_eV": 1.9}, {"charges": "0/-1", "above_valence_band_eV": 4.78, "below_conduction_band_eV": 1.28}], "capture_of_a_carrier": {"charge_before": 0, "captures": "hole", "zero_phonon_line_eV": 4.16, "relaxation_energy_eV": 0.95, "mean_phonon_energy_meV": 81, "huang_rhys_factor": 11.7, "classical_barrier_to_nonradiative_capture_eV": 2.71, "emission_peak_if_radiative_eV": 3.21, "emission_width_at_300_K_eV": 0.68}}, "structure": {"cell": {"a": 4.88, "b": 5.021, "c": 5.354, "alpha": 94.65, "beta": 92.22, "gamma": 94.22}, "sites": [["Hf", "2i", 0.0248, 0.2801, 0.2184], ["Ti", "2i", 0.473, 0.2427, 0.6911], ["O", "2i", 0.218, 0.0831, 0.8826], ["O", "2i", 0.2474, 0.5915, 0.0779], ["O", "2i", 0.2557, 0.524, 0.5628], ["O", "2i", 0.291, 0.0434, 0.3849]], "relaxed_in": "r²SCAN", "starting_structure": "an ordered model of a disordered alloy, made by putting other elements into a structure from the Materials Project or the Crystallography Open Database and relaxing it with the learned potential PET-OMat"}, "ground_state": {"method": "r²SCAN", "program": "our DFT code", "energy_above_hull_meV_per_atom": 16, "magnetic_order": "none"}, "notes_on_the_results": {"notes": ["VASP then relaxed the perfect cell and three of the defect's structures in DD-RSH-CAM, on the same lattice. The perfect cell's atoms moved by up to 0.05 Å, which gained 0.22 eV, and the defect's structures were given the same moves beforehand. The valence-band top is the perfect cell's highest level, moved by r²SCAN's step from its k-point to the true top. The gap of 6.06 eV is DD-RSH-CAM's by our DFT code on r²SCAN's structure, plus the 0.07 eV by which relaxing widened it at the cell's k-point. These values leave out spin–orbit coupling, which hardly changes the ground state's gap. DD-RSH-CAM's share of exact exchange falls from 100% at short range to 19% at long range, which is the inverse of the crystal's electronic permittivity, and is half way between at 0.3 Å. Where a band edge is made of d levels whose shell isn't full, DD-RSH-CAM's gap can be far too wide: by 1 to 3 eV in the monoxides from MnO to NiO (Liu et al., 2020, J. Phys.: Condens. Matter 32, 015502). In our tests it is 0.7 eV too wide in TiO₂, whose shell is empty, and in LiCoO₂, whose cobalt has no moment, it is 6.5 eV where HSE06 gives 4.2.", "With r²SCAN, VASP also relaxed the states that are stable or nearly so in a larger supercell, of 192 atoms whose images lie 13.5 Å apart, and corrected them likewise. That changed their energies by +0.01 eV at +1, 0.00 eV at 0 and +0.01 eV at −1. DD-RSH-CAM wasn't run in that cell, and its energies at those charges are given the same changes.", "As the Fermi level rises through the gap, the defect's charge goes from +1 to 0, then −1. (+1/0) lies 4.16 eV above the valence-band top and 1.90 eV below the conduction-band bottom. (0/−1) lies 4.78 eV above the valence-band top and 1.28 eV below the conduction-band bottom.", "Counting from the valence-band top, the study from r²SCAN's energies, in HSE06's gap of 4.9 eV, has (+1/0) at 3.74 eV; (0/−1) at 4.12 eV. That puts (+1/0) 1.17 eV and (0/−1) 0.80 eV below HSE06's conduction-band bottom.", "At a charge of +1, it has 7 O at 1.94 to 2.30 Å, where Hf had 7 O at 2.03 to 2.35 Å. At a charge of 0, with one unpaired electron and 90% of the atoms' spin on one Nb, it has 7 O at 2.02 to 2.35 Å, where Hf had 7 O at 2.03 to 2.35 Å. At a charge of −1, with two unpaired electrons and 86% of the atoms' spin on one Nb, it has 7 O at 2.12 to 2.39 Å, where Hf had 7 O at 2.03 to 2.35 Å.", "The defect's own relaxation in DD-RSH-CAM gained 0.01 eV at +1, 0.09 eV at 0 and 0.31 eV at −1.", "At a charge of 0 the defect can capture a hole from the valence-band top, which frees 4.16 eV. The atoms then move, by 1.6 amu^½ Å in mass-weighted distance, and give 0.95 eV to phonons, so the emission peaks at 3.21 eV. Of that relaxation, 0.31 eV is the correction for the cell's size, mostly for the ions' polarisation beyond it. The motion and its forces are only those within the cell. By the forces that set off that motion, the phonons' mean energy is 81 meV, and so the Huang–Rhys factor is 12. That makes the band 0.66 eV wide at half its height in the cold, and 0.68 eV at 300 K. The two states' parabolas cross 2.7 eV up, which is the classical barrier to capture without light. Any error in DD-RSH-CAM's gap passes into these energies. Stiff modes rule the phonons' mean energy, so the Huang–Rhys factor is a lower bound. This hybrid's light wasn't checked against measurement."]}, "run_times": {"this_property": ["Our DFT code, r²SCAN DFPT permittivity and Born charges with their ground state (12 atoms, 80 k-points, further k-points of its own for the field's response): 7 s on 16 vCPUs (AMD EPYC).", "Our DFT code, RPA@r²SCAN dielectric matrix at one q-point with its ground state (12 atoms, 6 k-points, 1,169 empty bands, 150 eV screening cutoff): 23 s on 16 vCPUs (AMD EPYC).", "Our DFT code, DD-RSH-CAM single point (12 atoms, 48 k-points): 46 s on 16 vCPUs (AMD EPYC).", "Our DFT code, DD-RSH-CAM's screened stand-in single point with band energies (12 atoms, 48 k-points, bands at 8 k-points): 97 s on 16 vCPUs (AMD EPYC).", "Our DFT code, r²SCAN single point (12 atoms, 80 k-points): 9 s on 4 vCPUs (Intel Xeon 6975P-C).", "Our DFT code, HSE06 single point with band energies (12 atoms, 48 k-points, bands at 8 k-points): 93 s on 16 vCPUs (AMD EPYC).", "Our DFT code, r²SCAN single point with band energies (12 atoms, 160 k-points, bands at 4 k-points): 17 s on 4 vCPUs (Intel Xeon 6975P-C).", "Our DFT code, r²SCAN DFPT Γ-point phonons, permittivity and Born charges with their ground state (12 atoms, 80 k-points, further k-points of its own for the field's response): 1.7 min on 4 vCPUs (Intel Xeon Platinum 8488C).", "pydefect, finite-size charge corrections, 28 runs: 2 to 3 s each on 4 vCPUs, summing to 64 s.", "Its runs, timed or not, include those on the perfect crystal, and the semilocal search for the defect's structures."]}}